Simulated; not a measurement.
{"formula": "Rb2USi3O9", "space_group": "P6_3/m", "property": "altermagnetism and spin splitting", "method": {"name": "r²SCAN+U (U = 1 eV on uranium)", "program": "dft", "known_error": "Its classing of a given order agreed with a second analysis for all 137 antiferromagnets in our tests, and r²SCAN overstated the largest splitting by 40% in the one metal that we set against photoemission (Yang et al., arXiv:2405.12575)."}, "notes": ["These values belong to the calculated collinear order, which may well not be the real one, and another order would have others.", "In the calculated order, spins are opposed in all of the U–U pairs at 5.32 Å and in none at 7.22 Å. The real crystal's pattern can be another.", "The splittings leave out spin–orbit coupling, and are between each band and the same band of the other spin at its k-point. A mean splitting is over a mesh of 251 k-points that is skewed to keep off the planes where symmetry allows no splitting. Bands are paired in order of energy, which understates a splitting where they cross.", "The remaining notes are on the crystal's structure and ground state.", "The moments on uranium are the spins alone, without the orbital moment, which opposes the spin and is usually as large or larger. The real moments on uranium, and their order, may be quite different, or they may vanish.", "In our tests on UO₂, CeO₂ and CeF₃, the gap in r²SCAN+U was about 1 to 3 eV too narrow (against the measured gaps in Chen and Kaltsoyannis, J. Phys. Chem. C 126, 11426, 2022; Lukens et al., Chemical Science, 2023; and Itoh et al., Journal of Luminescence, 2009).", "With spin–orbit coupling a gap in r²SCAN+U is usually too narrow, so it needn't be nearer the real one than the gap without.", "r²SCAN+U can choose the wrong magnetic order, or give one to a crystal that really has none."], "caution": "The crystal's structure or ground state is in some doubt; see the notes after the results.", "values": {"is_altermagnet": true, "largest_spin_moment_within_a_sphere_μB": 1.69, "wave_type": "g", "mean_splitting_in_the_top_1_eV_of_filled_states_eV": 0.0, "mean_splitting_in_the_bottom_1_eV_of_empty_states_eV": 0.0, "largest_splitting_in_those_filled_states_eV": 0.001, "is_clearly_below_other_sorts_of_order": false, "best_other_order_less_best_altermagnet_meV_per_magnetic_atom": 0.0}, "structure": {"cell": {"a": 7.224, "c": 10.643}, "sites": [["Rb", "4f", "1/3", "2/3", 0.0573], ["U", "2b", 0, 0, 0], ["Si", "6h", 0.3968, 0.1324, 0.25], ["O", "6h", 0.4917, 0.3926, 0.25], ["O", "12i", 0.0287, 0.7603, 0.6222]], "relaxed_in": "r²SCAN+U (U = 1 eV on uranium)", "starting_structure": "a guess, made by putting other elements into another crystal's structure, and relaxing or resizing it with learned potentials"}, "ground_state": {"method": "r²SCAN+U", "program": "dft", "energy_above_hull_meV_per_atom": 0, "magnetic_order": "antiferromagnetic", "kind_of_order_is_decided_in_this_method": false}, "notes_on_the_results": {"notes": ["It is an altermagnet, of g-wave type. No translation or inversion takes one spin's atoms to the other's, but a sixfold screw rotation does. So the two spins' bands are split, with a sign that changes across four surfaces through Γ. Of the orders that were searched, the best that isn't an altermagnet lies within 0.5 meV per U of it, which is too close to rank. That compares the best order of each sort on the structure and k-points of the search's rougher runs, and so leaves out what each gains by relaxing. An order that alternates from cell to cell is no altermagnet. For each of the 3 distinct ways to double the cell, the one that is most like this order was also run, with no atom moved from this order's own relaxed structure. The lowest of those, which alternates across the (100) planes, lies within 0.5 meV per U of it, which is too close to rank. The energy that is given for the best other order counts the lowest of the doubled cells too.", "The remaining notes are on the crystal's structure and ground state.", "The magnetic order is undecided, since the lowest states are too close to rank with confidence.", "The gap depends on the order: in r²SCAN+U and on the same k-points, another state, with a net moment of 2.0 μB per formula unit, has a gap that is 0.11 eV narrower."]}, "run_times": {"this_property": ["r²SCAN+U single point with band energies (30 atoms, 100 k-points, bands at 125 k-points, spin-polarised): 1.9 min on 16 vCPUs (Intel Xeon).", "r²SCAN+U single point, 4 runs (spin-polarised): from 36 s (30 atoms, 4×4×4 k-mesh) to 3.4 min (60 atoms, 32 k-points) on 16 vCPUs (Intel Xeon), summing to 7.6 min.", "Together these used 2.5 vCPU-hours."]}}